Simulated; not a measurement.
{"formula": "Ca4AsPO", "space_group": "I4mm", "property": "point defect", "of": {"defect": "C on As's site"}, "method": {"name": "HSE06 supercell at one k-point, with the atoms held where r²SCAN left them after a search in PBEsol, and corrected for its size", "program": "VASP 6.6.1, with our DFT code for the band gap and the permittivities, and pydefect 0.10.1 for the correction"}, "notes": ["Charges from +3 to −1 were calculated, in a supercell of 49 atoms whose images lie 10.1 Å apart. There, at one mean-value k-point, away from Γ, VASP relaxed 15 defect structures with PBEsol, and then, with r²SCAN, the best at each charge that the defect held. A relaxation stops, often at its first step in the second functional, once it is predicted to gain under 4 meV more in the first or 8 meV in the second, and that gain is counted. One that runs out of steps may have up to 50 meV left. The size correction (after Kumagai and Oba) uses a static permittivity of 21 to 24 by axis.", "Each charge's spin was chosen at a k-point that splits degenerate levels, and in PBEsol unless another came close there, so a higher one may be the true one. Only the nearest neighbours are listed, so longer bonds may be left out.", "The remaining notes are on the crystal's structure and ground state.", "The gap in r²SCAN is typically 20 to 30% too narrow, by our tests."], "caution": "Some of these results are doubtful; see the notes after them.", "values": {"host_band_gap_eV": 2.03, "stable_charges": [1, 0, -1], "transition_levels": [{"charges": "+1/0", "above_valence_band_eV": 0.41, "below_conduction_band_eV": 1.62}, {"charges": "0/-1", "above_valence_band_eV": 0.92, "below_conduction_band_eV": 1.11}]}, "structure": {"cell": {"a": 4.508, "c": 15.245}, "sites": [["Ca", "2a", 0, 0, 0], ["Ca", "2a", 0, 0, 0.3455], ["Ca", "4b", 0, 0.5, 0.1679], ["As", "2a", 0, 0, 0.8071], ["P", "2a", 0, 0, 0.5342], ["O", "2a", 0, 0, 0.164]], "relaxed_in": "r²SCAN", "starting_structure": "a calculated one from the Alexandria database"}, "ground_state": {"method": "r²SCAN", "program": "our DFT code", "energy_above_hull_meV_per_atom": 1, "magnetic_order": "none"}, "notes_on_the_results": {"notes": ["VASP then ran HSE06 on three of the defect's structures and on the perfect cell, with the atoms held. Those are the states that were stable in r²SCAN or might become so, and the hybrid hasn't tested any other charge. The valence-band top is the perfect cell's highest level, moved by r²SCAN's step from its k-point to the true top, and the gap of 2.0 eV is HSE06's by our DFT code.", "As the Fermi level rises through the gap, the defect's charge goes from +1 to 0, then −1. (+1/0) lies 0.41 eV above the valence-band top and 1.62 eV below the conduction-band bottom. (0/−1) lies 0.92 eV above the valence-band top and 1.11 eV below the conduction-band bottom.", "Counting from the valence-band top, the study from r²SCAN's energies, in the same gap, has (+1/0) at 0.37 eV; (0/−1) at 0.92 eV.", "At a charge of −1, it has 7 Ca at 2.50 to 3.38 Å, where As had 9 Ca at 2.94 to 3.24 Å (of which 2 Ca are now 3.48 to 3.50 Å away), and lies 0.3 Å off the site, and one Ca atom has moved 0.7 Å towards the defect's site. At a charge of 0, with one unpaired electron and 73% of the atoms' spin on one C, it has 6 Ca at 2.48 to 3.43 Å, where As had 9 Ca at 2.94 to 3.24 Å (of which 3 Ca are now 3.45 to 3.52 Å away). At a charge of +1, with two unpaired electrons and 76% of the atoms' spin on one C, it has 5 Ca at 2.67 to 2.88 Å, where As had 9 Ca at 2.94 to 3.24 Å (of which 4 Ca are now 3.45 to 3.59 Å away).", "At a charge of +1 at least one starting structure didn't settle, or rearranged the whole cell, and is left out."], "on_the_method": {"known_error": "Only two deep acceptors' levels were checked, which were 0.06 and 0.13 eV deeper than measured."}}, "run_times": {"this_property": ["Our DFT code, r²SCAN single point (7 atoms, 75 k-points): 5 s on 4 vCPUs (Intel Xeon).", "Our DFT code, HSE06 single point with band energies (7 atoms, 75 k-points, bands at 1 k-point): 16 s on 16 vCPUs (AMD EPYC).", "Our DFT code, r²SCAN single point with band energies (7 atoms, 147 k-points, bands at 4 k-points): 6 s on 4 vCPUs (Intel Xeon).", "Our DFT code, r²SCAN DFPT Γ-point phonons, permittivity and Born charges with their ground state (7 atoms, 100 k-points, 600-point k-mesh for the density and further k-points of its own for the field's response): 45 s on 16 vCPUs (Intel Xeon).", "pydefect, finite-size charge corrections, 19 runs: 2 to 5 s each on 4 vCPUs, summing to 49 s.", "Its runs, timed or not, include those on the perfect crystal, and the semilocal search for the defect's structures."]}}